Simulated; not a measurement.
{"formula": "Ba2ZnN2", "space_group": "I4/mmm", "property": "point defect", "of": {"defect": "Zn on Ba's site"}, "method": {"name": "r²SCAN supercell at one k-point, searched from several starting structures in PBEsol, corrected for its size, and set against HSE06's band edges", "program": "VASP 6.6.1, with our DFT code for the band edges and the permittivity, and pydefect 0.10.1 for the correction"}, "notes": ["Charges from +2 to −2 were calculated, in a supercell of 60 atoms whose images lie 11.8 Å apart. There, at one mean-value k-point, away from Γ, VASP relaxed 18 defect structures with PBEsol, and then, with r²SCAN, the best at each charge that the defect held. A relaxation stops, often at its first step in the second functional, once it is predicted to gain under 4 meV more in the first or 8 meV in the second, and that gain is counted. One that runs out of steps may have up to 50 meV left. The size correction (after Kumagai and Oba) uses a static permittivity of 23 to 32 by axis.", "N₂ is taken as no richer than at 1000 K and 1 bar, and all else is at 0 K."], "caution": "Some of these results are doubtful; see the notes after them.", "values": {"host_band_gap_eV": 1.28, "stable_charges": [2, 0], "transition_levels": [{"charges": "+2/0", "above_valence_band_eV": 0.15, "below_conduction_band_eV": 1.13}], "formation_energy_with_fermi_level_at_valence_band_top_eV": {"+2": 1.98, "+1": 2.61, "0": 2.27}, "formation_energy_with_fermi_level_in_mid_gap_eV": 2.27, "growth_for_these_energies": {"favours_the_defect": "most", "chemical_potentials_from_elements_at_0_K_eV": {"Zn": -0.23, "Ba": -0.39}, "in_equilibrium_with": ["N₂ gas at 1000 K and 1 bar", "solid BaZn₅ from the Materials Project"]}, "capture_of_a_carrier": {"charge_before": 2, "captures": "electron", "zero_phonon_line_eV": 0.65, "relaxation_energy_eV": 0.46, "mean_phonon_energy_meV": 70, "huang_rhys_factor": null, "classical_barrier_to_nonradiative_capture_eV": 0.02, "emission_peak_if_radiative_eV": null, "emission_width_at_300_K_eV": null}}, "structure": {"cell": {"a": 4.175, "c": 12.904}, "sites": [["Ba", "4e", 0, 0, 0.3444], ["Zn", "2a", 0, 0, 0], ["N", "4e", 0, 0, 0.1409]], "relaxed_in": "r²SCAN", "starting_structure": "a measured one from the Crystallography Open Database"}, "ground_state": {"method": "r²SCAN", "program": "our DFT code", "energy_above_hull_meV_per_atom": 0, "magnetic_order": "none"}, "notes_on_the_results": {"notes": ["Aligned by the mean electrostatic potential, HSE06's valence-band top lies 0.47 eV below r²SCAN's, and its conduction-band bottom 0.14 eV above r²SCAN's, whose gap is 0.66 eV with the supercell's settings. Unless it is said below, a deep level stays put while those edges move, so its depth changes by that edge's shift.", "The level (+2/0) takes more than one electron at once (negative U), and there the charge +1 lies 0.48 eV higher.", "At a charge of 0, it has 3 N at 2.03 to 2.07 Å, where Ba had 5 N at 2.63 to 2.96 Å (of which 2 N are now 4.12 to 4.16 Å away), and lies 1.1 Å off the site. At a charge of +2, it has 4 N at 1.96 to 3.13 Å, where Ba had 5 N at 2.63 to 2.96 Å (of which 1 N is now 4.14 Å away), and lies 0.9 Å off the site, and one N atom has moved 2.7 Å off its site, and two N have formed a bond of 1.26 Å.", "At a charge of +2 the defect can capture an electron from the conduction-band bottom, which frees 0.65 eV. The atoms then move, by 3.6 amu^½ Å in mass-weighted distance, and give 0.46 eV to phonons, so the emission peaks at 0.19 eV. Of that relaxation, 0.20 eV is the correction for the cell's size, mostly for the ions' polarisation beyond it. The motion and its forces are only those within the cell. By the forces that set off that motion, the phonons' mean energy is 70 meV, and so the Huang–Rhys factor is 6.6. That makes the band 0.42 eV wide at half its height in the cold, and 0.45 eV at 300 K. The two states' parabolas cross 0.02 eV up, which is the classical barrier to capture without light. Any error in HSE06's gap passes into these energies. This capture is at the level (+2/+1), 0.63 eV above the valence-band top and 0.65 eV below the conduction-band bottom. That isn't among the levels above, since the state at a charge of +1 misses being stable by 0.48 eV where it comes nearest. In that state, with one unpaired electron and 75% of the atoms' spin on two N, it has 3 N at 1.99 to 2.05 Å, where Ba had 5 N at 2.63 to 2.96 Å (of which 2 N are now 3.18 to 4.14 Å away), and lies 0.8 Å off the site, and one N atom has moved 2.8 Å off its site, and two N have formed a bond of 1.35 Å. Stiff modes rule the phonons' mean energy, and far softer ones the atoms' motion, so that Huang–Rhys factor can't be trusted. By these energies so much of what the capture frees goes to phonons that it would hardly give light, so its peak and width are only for information. In our tests in GaN, this method's emission peaks were 0.15 to 0.9 eV too low.", "That near the valence-band top, and at so high a charge, (+2/0) may not lie in the gap at all, given the error of the correction for the cell's size.", "With the Fermi level at the valence-band top, the formation energy is 6.13 eV at a charge of −2. By these runs that charge is never stable, and in a larger cell the defect may not keep it.", "The level (+2/0) lies inside r²SCAN's own valence band, and would leave the gap if it moved with that edge to HSE06's. An electron that might trap itself beside it wasn't sought. This Zn has no valence electron left to give once the defect's charge is 0, so at +2 the further holes are on the host's atoms. Only the nearest neighbours are listed, so longer bonds may be left out.", "The remaining notes are on the crystal's structure and ground state.", "At its size, the gap in r²SCAN is typically 20 to 40% too narrow, by our tests, and can be under half the real one."], "on_the_method": {"known_error": "This sort of defect wasn't checked systematically, but donors' levels deeper than 0.1 eV were 0.4 eV from measured ones on average, and anion vacancies' 0.6 eV; formation energies were 0.5 eV off for Schottky and Frenkel pairs, nearly all in halides, and a like calculation of neutral oxygen vacancies was 0.8 eV off."}}, "run_times": {"this_property": ["Our DFT code, r²SCAN single point (5 atoms, 100 k-points): 3 s on 4 vCPUs (Intel Xeon 6975P-C).", "Our DFT code, HSE06 single point with band energies (5 atoms, 147 k-points, bands at 1 k-point): 31 s on 16 vCPUs (AMD EPYC).", "Our DFT code, r²SCAN single point with band energies (5 atoms, 147 k-points, bands at 4 k-points): 6 s on 4 vCPUs (AMD EPYC).", "Our DFT code, r²SCAN DFPT Γ-point phonons, permittivity and Born charges with their ground state (5 atoms, 400 k-points, further k-points of its own for the field's response): 21 s on 16 vCPUs (AMD EPYC).", "pydefect, finite-size charge corrections, 22 runs: 2 to 3 s each on 4 vCPUs (AMD EPYC), summing to 58 s.", "Its runs, timed or not, include those on the perfect crystal, and any on an element, but not those behind its hull of competing phases."]}}